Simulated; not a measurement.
{"formula": "CrSbS2", "space_group": "R-3m", "property": "relaxed structure and formation energy", "method": {"name": "r²SCAN", "program": "dft", "known_error": "On magnetic metals in our tests, it missed measured formation enthalpies by 0.08 eV per atom and volumes by 2% on average. Its competing phases and elements may have used any of our builds. Put on one zero, their energies agreed within 0.13 meV per atom in nine of ten, but about one magnetic run in fifty ended in another state."}, "notes": ["A learned potential took the relaxation's first steps, and DFT finished it. No distortion of lower symmetry was looked for, except any that an order of spins or orbitals brings, so the crystal may be unstable against one.", "The values with spin–orbit coupling rest on a further run, with no atom moved and the spins started along c. All the others leave it out.", "The hull is built from a list of measured and predicted phases of these elements, in the same method. Most of those were relaxed by a learned potential and then loosely by DFT, which in a few left the potential's cell as it was.", "In our tests the cohesive energies of 22 transition metals missed by 0.4 eV per atom on average, and a compound carries its elements' errors in proportion.", "The states at the Fermi level are averaged over about 0.1 eV.", "Our list of phases has no other structure of this formula, so none was compared.", "Without a U, r²SCAN can turn an insulating sulfide or selenide with moments into a metal, as r²SCAN did GaV₄S₈ in our tests, though most such metals had no gap in HSE06 either.", "r²SCAN can give a metal moments that are too large, or that the real one lacks, and can choose the wrong order."], "values": {"formation_energy_eV_per_atom": -0.679, "energy_above_hull_meV_per_atom": 45, "cohesive_energy_eV_per_atom": 3.66, "band_gap_eV": 0.0, "states_at_fermi_level_per_eV_per_atom": 0.15, "unenhanced_sommerfeld_coefficient_mJ_per_K2_per_mol_of_atoms": 0.35, "density_g_per_cm3": 4.7, "volume_Å3_per_atom": 21.0, "magnetic_order": "antiferromagnetic", "kind_of_order_is_decided_in_this_method": true, "net_moment_μB_per_formula_unit": 0.0, "formation_energy_with_spin_orbit_eV_per_atom": -0.677, "band_gap_with_spin_orbit_eV": 0.0, "states_at_fermi_level_with_spin_orbit_per_eV_per_atom": 0.15, "dimensions_of_bonding": 3, "is_polar": false, "nearest_neighbours_Å": {"Cr–S": 2.39, "Sb–S": 2.72}, "neighbours": {"Cr": "6 S at 2.39 Å [CrS₆ octahedron, angles 87 to 93°]", "Sb": "2 S at 2.72 Å (180° apart)", "S": "3 Cr at 2.39 Å and 1 Sb at 2.72 Å"}, "shortest_distances_of_other_pairs_Å": {"Cr–Cr": 3.48, "Sb–Sb": 3.48}, "lowest_mixture_of_other_formulas": [{"formula": "Cr2S3", "space_group": "R-3", "share_of_atoms": 0.417, "formation_energy_eV_per_atom": -1.044, "structure_is_from": "the Materials Project"}, {"formula": "CrSbS3", "space_group": "Pnma", "share_of_atoms": 0.417, "formation_energy_eV_per_atom": -0.693, "structure_is_from": "the Materials Project"}, {"formula": "Sb", "share_of_atoms": 0.167}], "energy_above_that_mixture_meV_per_atom": 45}, "structure": {"cell": {"a": 3.477, "c": 24.065}, "sites": [["Cr", "3a", 0, 0, 0], ["Sb", "3b", 0, 0, 0.5], ["S", "6c", 0, 0, 0.3871]], "relaxed_in": "r²SCAN", "before_relaxation": {"source": "a calculated one from the Alexandria database", "space_group": "R-3m", "cell": {"a": 3.467, "c": 24.053}, "sites": [["Cr", "3a", 0, 0, 0], ["Sb", "3b", 0, 0, 0.5], ["S", "6c", 0, 0, 0.387]]}}, "notes_on_the_results": {"notes": ["Through its 6 S, Cr shares edges with 6 Cr. That count leaves out Sb.", "The formation energy is relative to antiferromagnetic bcc Cr, rhombohedral Sb and orthorhombic S₈."]}, "run_times": {"relaxation_and_ground_state": ["The learned potential PET-OMat, first guess at the structure, which DFT may not use (4 atoms): 8 s on 4 vCPUs (AMD EPYC).", "r²SCAN single point, 8 runs: from 6 s (4 atoms, 121 k-points, spin-polarised) to 14 s (8 atoms, 200 k-points, spin-polarised, light settings) on 4 vCPUs (AMD EPYC), summing to 72 s.", "r²SCAN single point, 4 runs (spin-polarised): from 7 s (16 atoms, 108 k-points, light settings) to 59 s (16 atoms, 800 k-points) on 16 vCPUs (AMD EPYC), summing to 1.8 min.", "r²SCAN relaxation, 6 runs (spin-polarised): from 10 s (4 atoms, 578 k-points, 6 steps) to 79 s (16 atoms, 800 k-points, 4 steps) on 16 vCPUs (AMD EPYC), summing to 2.9 min.", "r²SCAN single point with band energies (8 atoms, 1,600 k-points, bands at 160 k-points, spin-polarised): 21 s on 16 vCPUs (AMD EPYC).", "r²SCAN single point with density of states (8 atoms, 169 k-points, 1,352-point k-mesh for the density of states, spin-polarised): 11 s on 16 vCPUs (AMD EPYC).", "r²SCAN+SOC single point with density of states (8 atoms, 169 k-points, 1,352-point k-mesh for the density of states): 25 s on 16 vCPUs (AMD EPYC).", "Together these used 94 vCPU-minutes."]}}